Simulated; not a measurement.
{"material": "amorphous Al₅₁Si₄₉ oxynitride with 39% N", "family": "silicate, aluminate and oxynitride glasses", "design": {"Al": 51, "Mg": 0, "Sr": 0, "La": 0, "Y": 0, "Sc": 0, "Ta": 0, "Ti": 0, "nitrogen": 39}, "nominal_atomic_percent": {"Al": 20.73, "Si": 19.92, "O": 36.21, "N": 23.15}, "method": "A learned potential (a NEP fitted to r²SCAN) cooled 16 melts of about 401 atoms from 3807 K at 7 K/ps in LAMMPS. Anions were kept from pairing in the melts, and any percentage of N in the name is of the anions. The densities and neighbours are the potential's, at 300 K, over the 16 that stayed amorphous. The mean coordination counts the anions around a cation, which lie within 2.4 Å of Al and 2.1 Å of Si, or 0.1 Å more for nitrogen. The neighbours are counted in the same way. The rest are means over small cells, which the potential quenched faster. r²SCAN in the DFT code relaxed the atoms without spin, in a cell whose volume the potential had set, and HSE06 was run on the result. A gap lies between a cell's highest filled and lowest empty levels at Γ, so tail and defect states count. The formation energy is from the elements' crystals and O₂ and N₂ molecules, with no correction. The quench is many orders of magnitude faster than any real melt's, and the glass has no hydrogen or pores, so a deposited film may be denser or lighter. This composition may crystallise, unmix or lose nitrogen when it is really melted.", "check_against_measurements": {"summary": "This method's density was compared with 56 measurements on bulk silicate, aluminate and oxynitride glasses, of which 23 were new after the potential's last refit. It was 4% low on average and 11% low at worst, in the only glass with Ta, and a change between two glasses was off by 3.7% (root mean square). Only one glass had Ti, and every one with nitrogen also had Mg, Sr, Sc, Y or La. The number density is the same quantity over the known mean mass, so it has the same errors. No deposited film was compared, and nor was any gap, formation energy or coordination number.", "properties": {"density": {"bar": "met", "least_change_taken_as_resolved": "8%"}, "number density": {"bar": "met", "least_change_taken_as_resolved": "8%"}}}, "density_g_per_cm3": {"mean": 2.829, "standard_error": 0.009}, "atoms_per_nm3": {"mean": 84.244, "standard_error": 0.259}, "mean_coordination": {"mean": 4.14, "standard_error": 0.009}, "formation_energy_ev_per_atom": {"mean": -2.209, "standard_error": 0.006}, "r2scan_gap_ev": {"mean": 3.33, "standard_error": 0.079}, "hse06_gap_ev": {"mean": 4.245, "standard_error": 0.078}, "each_glass_density_g_per_cm3": [2.848, 2.816, 2.787, 2.792, 2.793, 2.853, 2.86, 2.878, 2.806, 2.898, 2.811, 2.841, 2.851, 2.802, 2.785, 2.839], "neighbours": {"Al": {"O": {"number": 2.705, "distance_angstrom": 1.835}, "N": {"number": 1.568, "distance_angstrom": 1.904}}, "Si": {"O": {"number": 1.872, "distance_angstrom": 1.66}, "N": {"number": 2.131, "distance_angstrom": 1.729}}}, "small_cells": {"asked": 6, "relaxed": 6, "with_hse06": 6, "whose_relaxation_ended_early": 0, "with_crystalline_order": 0}, "run_times": ["a learned potential's quench at 7 K/ps in LAMMPS, 4 melts to a run, 4 runs (401 atoms): 5,328 to 5,451 s each on 4 vCPUs (AMD EPYC).", "a learned potential's quench of 6 small cells in LAMMPS (81 atoms): 319 s on 4 vCPUs (AMD EPYC).", "r²SCAN relaxation, 6 runs (79 to 81 atoms): 11 to 46 s each on 16 vCPUs (AMD EPYC, Intel Xeon).", "r²SCAN single point, 6 runs (79 to 81 atoms): 6 to 19 s each on 16 vCPUs (AMD EPYC, Intel Xeon).", "HSE06 single point, 6 runs (79 to 81 atoms): 14 to 36 s each on 16 vCPUs (AMD EPYC, Intel Xeon)."]}